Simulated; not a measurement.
{"formula": "TaNbWMn", "space_group": "F-43m", "property": "magnetic ground state among collinear orders", "method": {"name": "r²SCAN", "program": "dft", "known_error": "On metals of V to Ni other than oxides and halides in our tests, it told rightly whether a magnet has a net moment or is an antiferromagnet in 82 of 96, made strong magnets' net moments 14% too large on average, and gave moments to 13 of 22 that have no magnetic order. Its competing phases and elements may have used any of our builds. Put on one zero, their energies agreed within 0.13 meV per atom in nine of ten, but about one magnetic run in fifty ended in another state."}, "notes": ["The moments are spins alone, and a site's is that within a sphere whose radius is about 0.4 of its atom's shortest bond.", "The values with spin–orbit coupling rest on a further run, with no atom moved and the spins started along c. All the others leave it out.", "Moments that are too large can reverse the polarisation's sign, as they do in iron.", "In our tests r²SCAN made most magnetic metals' net moments too large, a few by over half. A weak moment can be several times too large, and even a large one may not be real."], "caution": "Some of these results are doubtful; see the notes after them.", "values": {"magnetic_order": "ferromagnetic", "kind_of_order_is_decided_in_this_method": false, "net_moment_μB_per_formula_unit": 0.69, "magnetisation_T": 0.13, "site_moments_μB": {"Ta": -0.27, "Nb": -0.31, "W": 0.15, "Mn": 1.4}, "spin_polarisation_at_fermi_level_percent": -58, "with_spin_orbit": {"sizes_of_spin_moments_μB": {"Ta": 0.26, "Nb": 0.31, "W": 0.15, "Mn": 1.43}, "net_spin_moment_μB_per_formula_unit": 0.71}, "without_it_on_the_same_k_points": {"sizes_of_spin_moments_μB": {"Ta": 0.27, "Nb": 0.32, "W": 0.15, "Mn": 1.43}, "net_spin_moment_μB_per_formula_unit": 0.7}, "list_of_orders": [{"order": "parallel spins", "energy_meV_per_magnetic_atom": 0}, {"order": "spins opposed in 2/3 of the Mn–Mn pairs at 4.47 Å and none at 6.32 Å (2.2 μB on Mn)", "energy_meV_per_magnetic_atom": 11.2}, {"order": "spins opposed in 1/3 of the Mn–Mn pairs at 4.47 Å and 1/3 at 6.32 Å", "energy_meV_per_magnetic_atom": 28}, {"order": "spins opposed in 2/3 of the Mn–Mn pairs at 4.47 Å and 1/3 at 6.32 Å", "energy_meV_per_magnetic_atom": 42}]}, "structure": {"cell": {"a": 6.313}, "sites": [["Ta", "4a", 0, 0, 0], ["Nb", "4b", 0.5, 0.5, 0.5], ["W", "4c", 0.25, 0.25, 0.25], ["Mn", "4d", 0.75, 0.75, 0.75]], "relaxed_in": "r²SCAN", "starting_structure": "a calculated one from the Alexandria database"}, "ground_state": {"method": "r²SCAN", "program": "dft", "energy_above_hull_meV_per_atom": 113}, "notes_on_the_results": {"notes": ["By their coarse meshes of k-points, the list's energies can be several meV off.", "The polarisation is averaged over about 0.1 eV, and is negative since it favours the minority spin.", "The magnetic order is undecided, since the lowest states are too close to rank with confidence. One of them has opposed spins and no net moment, and the values are for another. The opposed moments on Ta and Nb are too small to count in the order's name, and over 0.5 μB they would make it ferrimagnetic.", "This is the lowest state found from ten collinear starts. The list's distances and energies, per Mn, are from rougher runs with fewer k-points, on the structure relaxed from parallel spins. With the two compared states relaxed and with the full k-points, the best other state lies 3.6 meV per Mn higher. The list leaves out the state without moments, which lies at +63."]}}